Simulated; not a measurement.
{"formula": "SrLa2SnN4", "space_group": "Cmcm", "property": "dielectric response", "method": {"name": "r²SCAN perturbation theory, at 0 K", "program": "dft", "known_error": "In our tests against measurements, in r²SCAN, electronic permittivities of main-group and closed-shell compounds were typically 4% too high (65 crystals)."}, "notes": ["In our tests on crystals that have gaps under 1.5 eV and no Pb or Bi, the electronic permittivity was up to 40% off.", "The indices and the reflectance, at normal incidence, hold well below the gap and above the vibrations, and the polarisability is by Clausius and Mossotti's relation. A single permittivity is a mean over directions, and the single index and the reflectance follow from the mean electronic permittivity. The principal indices are listed lowest first, and the birefringence is their spread.", "Tensors have x along a and y in the plane of a and b, and a Born tensor is that of the atom at its site's listed position, with a row for each direction of the field. An element's sites are numbered in the structure's order.", "The listed frequencies are harmonic, at Γ and transverse, with each degenerate set given once, and a negative one is imaginary. Stability away from Γ wasn't calculated.", "The values leave out spin–orbit coupling."], "caution": "Some of these results are doubtful; see the notes after them.", "values": {"static_permittivity": null, "electronic_permittivity": 7.05, "ionic_permittivity": null, "refractive_index": 2.65, "principal_refractive_indices": [2.606, 2.643, 2.714], "birefringence": 0.108, "reflectance_below_the_gap": 0.205, "electronic_polarisability_Å3_per_formula_unit": 23.3, "static_permittivity_tensor": null, "electronic_permittivity_tensor": [[7.37, 0, 0], [0, 6.99, 0], [0, 0, 6.79]], "born_charges_e": [{"site": "Sr", "mean": 2.46, "tensor": [[2.32, 0, 0], [0, 2.92, 0], [0, 0, 2.15]]}, {"site": "La", "mean": 4.1, "tensor": [[4.36, 0, 0], [0, 4.33, -0.03], [0, 0.07, 3.61]]}, {"site": "Sn", "mean": 3.15, "tensor": [[3.74, 0, 0], [0, 2.31, 0], [0, 0, 3.39]]}, {"site": "N1", "mean": -4.0, "tensor": [[-5.09, 0, 0], [0, -4.67, 1.07], [0, 0.58, -2.24]]}, {"site": "N2", "mean": -3.11, "tensor": [[-3.86, 0, 0], [0, -2.55, 0], [0, 0, -2.91]]}, {"site": "N3", "mean": -3.35, "tensor": [[-2.91, 0, 0], [0, -3.33, 0.5], [0, 0.54, -3.81]]}], "infrared_active_frequencies_cm-1": [-81, 54, 59, 66, 89, 108, 110, 140, 185, 192, 198, 206, 299, 307, 315, 424, 431, 439, 459, 623, 701], "permittivity_that_each_adds": null, "other_optical_frequencies_cm-1": [56, 61, 67, 67, 78, 96, 113, 117, 122, 156, 164, 173, 198, 200, 213, 221, 233, 303, 340, 347, 424, 432, 662, 670], "highest_polar_longitudinal_frequency_cm-1": 718}, "structure": {"cell": {"a": 3.638, "b": 12.597, "c": 12.733}, "sites": [["Sr", "4c", 0, 0.1053, 0.25], ["La", "8f", 0, 0.3707, 0.0334], ["Sn", "4c", 0, 0.837, 0.25], ["N", "4a", 0, 0, 0], ["N", "4c", 0, 0.4331, 0.25], ["N", "8f", 0, 0.2617, 0.6224]], "relaxed_in": "r²SCAN", "starting_structure": "a calculated one from the Alexandria database"}, "ground_state": {"method": "r²SCAN", "program": "dft", "energy_above_hull_meV_per_atom": 73, "magnetic_order": "none"}, "notes_on_the_results": {"notes": ["The least direct gap is only 1.36 eV in r²SCAN, whose gaps are usually too narrow, so the electronic permittivity and the figures that grow with it may be too large. In our tests r²SCAN's ε∞ was 7% above measurement in GaAs, but 29% in Cu₂O, whose band edge has d states.", "The static permittivity is too unsure to count as a result. A vibration at Γ is imaginary, at 81i cm⁻¹, so in r²SCAN the crystal would distort, unless zero-point motion or heat holds it. The ions' response holds only at a minimum. Moving the atoms along the vibration at 81i cm⁻¹ would lower the space group to Cmc2_1. From the electrons and the real vibrations alone, the static permittivity would be 49.3 along a, 37.7 along b and 28.5 along c, with a mean of 38.5. That leaves out a polar vibration that came out imaginary or at zero, so a real crystal's value may be far higher for a field along that vibration's dipole.", "The lowest optical vibration's kinetic energy is 50% N and 44% Sr, and the highest one's 97% N.", "By site, the lowest vibration's kinetic energy is 44% N1 and 44% Sr.", "The structure's symmetry forbids piezoelectricity.", "The remaining notes are on the crystal's structure and ground state.", "At its size, the gap in r²SCAN is typically 20 to 40% too narrow, by our tests, and can be under half the real one."]}, "run_times": {"this_property": ["r²SCAN DFPT Γ-point phonons, permittivity and Born charges with their ground state (16 atoms, 80 k-points, further k-points of its own for the field's response): 1.8 min on 16 vCPUs (Intel Xeon)."]}}